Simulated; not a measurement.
{"formula": "Te4O9", "space_group": "R-3", "property": "dielectric response", "method": {"name": "r²SCAN perturbation theory for the field, and r²SCAN+rVV10 finite displacements for the vibrations, at 0 K", "program": "dft", "known_error": "In our tests against measurements, in r²SCAN, electronic permittivities of main-group and closed-shell compounds were typically 4% too high (65 crystals), and static ones under 20 were 4% off (85, mostly measured at room temperature)."}, "notes": ["The indices and the reflectance, at normal incidence, hold well below the gap and above the vibrations, and the polarisability is by Clausius and Mossotti's relation. A single permittivity is a mean over directions, and the single index and the reflectance follow from the mean electronic permittivity. The principal indices are listed lowest first, and the birefringence is their spread.", "Tensors have x along a and y in the plane of a and b, and a Born tensor is that of the atom at its site's listed position, with a row for each direction of the field. An element's sites are numbered in the structure's order.", "The listed frequencies are harmonic, at Γ and transverse, with each degenerate set given once. Stability away from Γ wasn't calculated.", "The values leave out spin–orbit coupling.", "The remaining notes are on the crystal's structure and ground state.", "The gap in r²SCAN+rVV10 is typically 20 to 30% too narrow, by our tests."], "values": {"static_permittivity": 16.6, "electronic_permittivity": 4.65, "ionic_permittivity": 12.0, "refractive_index": 2.16, "principal_refractive_indices": [1.921, 2.266, 2.266], "birefringence": 0.346, "reflectance_below_the_gap": 0.134, "electronic_polarisability_Å3_per_formula_unit": 23.8, "static_permittivity_tensor": [[21.7, 0, 0], [0, 21.7, 0], [0, 0, 6.64]], "electronic_permittivity_tensor": [[5.14, 0, 0], [0, 5.14, 0], [0, 0, 3.69]], "born_charges_e": [{"site": "Te1", "mean": 6.02, "tensor": [[6.96, -0.72, 0], [0.72, 6.96, 0], [0, 0, 4.16]]}, {"site": "Te2", "mean": 4.54, "tensor": [[6.33, 0.48, -0.47], [-0.04, 4.1, 0.9], [-0.63, -0.02, 3.2]]}, {"site": "O1", "mean": -2.34, "tensor": [[-1.92, 0.96, 0.28], [0.89, -3.67, -0.66], [0.05, -0.04, -1.41]]}, {"site": "O2", "mean": -2.14, "tensor": [[-2.16, -1.06, -0.64], [-1.05, -2.33, -1.33], [-0.23, -0.43, -1.95]]}, {"site": "O3", "mean": -2.07, "tensor": [[-2.3, 1.14, 0.58], [1.25, -2.68, -0.8], [0.17, -0.48, -1.22]]}], "infrared_active_frequencies_cm-1": [68, 119, 134, 168, 177, 219, 234, 235, 252, 255, 284, 325, 388, 391, 409, 446, 451, 498, 597, 614, 659, 744, 757, 791], "permittivity_that_each_adds": [0.3, 0.0, 2.92, 0.2, 0.14, 0.59, 0.02, 0.14, 5.14, 0.01, 0.02, 0.13, 0.01, 0.5, 0.02, 0.27, 0.1, 0.0, 0.9, 0.1, 0.27, 0.13, 0.09, 0.02], "other_optical_frequencies_cm-1": [70, 78, 107, 117, 147, 166, 178, 185, 192, 207, 275, 305, 312, 339, 348, 378, 440, 444, 459, 479, 578, 622, 631, 690, 758, 802], "highest_polar_longitudinal_frequency_cm-1": 810}, "structure": {"cell": {"a": 9.327, "c": 14.463}, "sites": [["Te", "6c", 0, 0, 0.1817], ["Te", "18f", 0.0214, 0.2847, 0.5808], ["O", "18f", 0.0187, 0.1736, 0.2593], ["O", "18f", 0.0303, 0.7713, 0.5461], ["O", "18f", 0.0328, 0.1795, 0.9004]], "relaxed_in": "r²SCAN+rVV10", "starting_structure": "a measured one from the Crystallography Open Database"}, "ground_state": {"method": "r²SCAN+rVV10", "program": "dft", "energy_above_hull_meV_per_atom": 0, "magnetic_order": "none"}, "notes_on_the_results": {"notes": ["Of the 12.0 that the ions add to the mean permittivity, 5.14 comes from the vibration at 252 cm⁻¹ (kinetic energy 70% O and 30% Te) and 2.92 from that at 134 cm⁻¹ (89% Te and 11% O). The lowest vibration that adds 0.1 or more is at 68 cm⁻¹ (72% Te and 28% O), and adds 0.30. The polar vibrations' mean frequency, weighted by what each adds and taken over inverse squares, is 187 cm⁻¹.", "The lowest optical vibration's kinetic energy is 72% Te and 28% O, and the highest one's 96% O.", "The structure's symmetry forbids piezoelectricity."]}, "run_times": {"this_property": ["r²SCAN+rVV10 finite-difference Γ-point phonons with their ground state (26 atoms, 50 k-points): 18 min on 16 vCPUs (AMD EPYC).", "r²SCAN DFPT permittivity and Born charges with their ground state (26 atoms, 50 k-points, 72-point k-mesh for the field's response in a reduced basis): 4.8 min on 16 vCPUs (AMD EPYC).", "Together these used 6.1 vCPU-hours."]}}